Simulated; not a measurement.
{"fragment": "CH3CH(CH3)NC(CH2)NCH(CH3)CH3", "formula": "C8H16N2", "face": "CoSi₂(110)", "about": "Part of a network of reactions for the thermal atomic layer deposition of CoSi2 on itself. The slab was cut from the crystal at rev-vdW-DF2's lattice (a = 5.349 Å), and is 7.6 Å thick, with its lowest 60% of atoms held and Co and Si outermost. In rev-vdW-DF2 its surface energy is 16% above that of the lowest face that was tried, (111), at chemical potentials midway between those of the film's equilibria with its two neighbouring solids. In rev-vdW-DF2's tests of this slab with Cl, CO and an adatom, a finer k-mesh than the energies' moved an energy of adsorption by up to 0.03 eV (1.8%), a wider cell (where the site was the same) by 0.02 eV (1.3%), and more held layers by 0.03 eV (1.8%), where the percentages are of those energies' mean size.", "method": "Plane-wave PAW DFT. rev-vdW-DF2 made the structures and vibrations, from starts that learned potentials proposed, and r²SCAN+rVV10, optB88-vdW and RPBE are single points on those structures. optB88-vdW is close kin to rev-vdW-DF2, so their agreement shows little, and RPBE has no dispersion, so it binds large fragments too weakly. A star marks what is adsorbed. Each fragment is alone in its cell on a clean face, where a film that grows is crowded and rough. Energies are electronic, with no zero-point energy unless they say so. The slab is Co40Si80, with its lowest 72 atoms held, in a cell of 1.62 nm² by 25 Å, with a dipole correction. Its k-mesh is 2×2 shifted for structures and 2×2 shifted for energies, which are extrapolated from a Gaussian smearing of 0.2 eV. Each energy had a search for lower electronic states. rev-vdW-DF2's also tested for a magnet, and the other methods have spin only where it found one. Free molecules and solids were relaxed in rev-vdW-DF2 too, in cells and meshes of their own, and each method has one cutoff for them and the slab. Atoms count as bonded within 1.22 times the sum of their covalent radii plus 0.1 Å, and hollows of different stacking aren't told apart. Wavenumbers are with the slab held still, so by the reduced mass the stretch of a bond to one of its atoms is too low, by up to about half where that atom is much the lighter.", "search": "The learned potential PET-MAD relaxed 112 starts, which were made by docking it at random sites. It then tried 96 changes to the lowest. Another learned potential relaxed 144 more starts. DFT relaxed 4 of the proposed structures.", "known_errors": ["Against 9 binding energies of H, O and small molecules on Ru, Rh and Ir, derived from measurements, the mean absolute error was 0.33 eV (29% of the mean size) in rev-vdW-DF2, 0.49 (43%) in r²SCAN+rVV10, 0.33 (29%) in optB88-vdW and 0.29 (25%) in RPBE. In rev-vdW-DF2, all of them were too strong. RPBE's error is mostly that of NH₃ and two alkanes, which it binds too weakly or not at all. In rev-vdW-DF2, 7 differences between them of over 0.2 eV (0.61 on average) were 25% off, and 100% had the right sign. So rev-vdW-DF2 missed our pass mark (0.2 eV and 25%, with differences under 50% off and 85% right in sign). Trends between faces are barely tested. No measured case had a halogen, a precursor or a large ligand, or was on Mo or a compound.", "A random 75 early fragments were searched again, about three times as hard and from another seed. In rev-vdW-DF2 that found a state over 0.1 eV lower (3% of a mean formation energy) in 6 of them, by at most 0.8 eV. The larger ones among them had had about 50 to 65 starts on PET-MAD, where later ones have 112."], "first_starts_that_became_something_else_on_PET-MAD": {"CH3CH(CH3)NC(CH)NCH(CH3)CH3* + H*": 3, "cyclo[C(NCH(CH3)2)CH2N(CH(CH3)2)]*": 2, "CH3CH(CH3)NC(CH2)NC(CH3)CH3* + H*": 1}, "formation_energy_eV": {"reaction": "8 CH4(g) + 2 NH3(g) → CH3CH(CH3)NC(CH2)NCH(CH3)CH3* + 11 H2(g)", "rev-vdW-DF2": 5.71, "r²SCAN+rVV10": 6.37, "optB88-vdW": 5.59, "RPBE": 9.5, "range": "3.91 eV, 58% of their mean size (0.78 eV without RPBE)", "signs": "agree"}, "in_rev-vdW-DF2": {"bonded": "N to 1 Co and 1 Si; N to 2 Si", "bonds_to_the_slab_Å": {"N5–Si(s)": [1.91], "N5–Co(s)": [2.08], "N16–Si(s)": [1.94, 2.07]}, "own_bonds_Å": {"C1–C4": 1.37, "C4–N5": 1.45, "N5–C6": 1.55, "C6–C8": 1.53, "C6–C12": 1.52, "C4–N16": 1.44, "N16–C17": 1.53, "C17–C19": 1.52, "C17–C23": 1.52}, "bader_charge_e": -1.42, "bader_charges_e": {"C1": -0.14, "C4": 0.6, "N5": -1.24, "C6": 0.28, "C8": 0.01, "C12": 0.01, "N16": -1.42, "C17": 0.27, "C19": 0.01, "C23": 0.01}, "work_function_eV": {"clean": 5.1, "with_it": 4.1}, "d_band_centre_of_the_bonded_atoms_when_clean_eV": -1.16, "largest_move_of_a_slab_atom_Å": 0.23, "wavenumbers_cm-1": "62 75 84 92 118 131 166 190 199 221 239 249 256 266 282 296 352 382 394 407 459 497 555 627 664 718 769 800 833 858 888 897 898 908 915 919 926 1075 1092 1110 1116 1133 1152 1155 1296 1303 1308 1334 1347 1348 1354 1365 1367 1410 1420 1423 1430 1433 1438 1443 1451 1484 2904 2904 2933 2935 2936 2942 2978 2993 3000 3001 3002 3006 3012 3017 3023 3095", "poses_and_their_eV_above_it_on_the_structures_mesh": [["N to 1 Co and 1 Si; N to 2 Si", 0.0], ["N to 2 Si; N to 1 Co and 1 Si", 0.01]], "structure_Å": "C1 0.00 0.00 1.95; H2 -1.07 0.08 2.16; H3 0.62 0.80 2.35; C4 0.57 -1.20 1.60; N5 2.01 -1.31 1.45; C6 2.68 -1.23 2.84; H7 1.83 -1.26 3.53; C8 3.43 0.07 3.09; H9 3.74 0.11 4.14; H10 2.82 0.96 2.87; H11 4.35 0.13 2.47; C12 3.56 -2.44 3.14; H13 3.08 -3.38 2.85; H14 4.53 -2.38 2.61; H15 3.77 -2.47 4.22; N16 -0.27 -2.32 1.27; C17 -0.89 -3.10 2.43; H18 -1.52 -3.84 1.91; C19 0.16 -3.84 3.25; H20 0.79 -3.15 3.83; H21 0.82 -4.45 2.61; H22 -0.34 -4.52 3.95; C23 -1.79 -2.24 3.31; H24 -2.55 -1.71 2.72; H25 -1.22 -1.52 3.90; H26 -2.32 -2.91 4.01; Co(s) 2.68 -2.68 0.04; Si(s) 2.78 -0.34 -0.01; Si(s) -1.72 -1.78 -0.11; Si(s) 0.53 -3.44 -0.09"}, "run_times": ["a search for a fragment's poses with the learned potential PET-MAD (146 atoms): 2,176 s on 16 vCPUs (Intel Xeon).", "relaxations with a learned potential, and not DFT (146 atoms): 44 s on one shared H100.", "rev-vdW-DF2 relaxation of a slab, 5 runs (120 to 146 atoms): 55 to 1,523 s each on 16 vCPUs (AMD EPYC, Intel Xeon).", "rev-vdW-DF2 single point on a slab, with a search for lower electronic states, 3 runs (120 to 146 atoms): 35 to 497 s each on 16 vCPUs (AMD EPYC).", "r²SCAN+rVV10 single point on a slab, with a search for lower electronic states, 2 runs (120 to 146 atoms): 225 to 339 s each on 16 vCPUs (AMD EPYC, Intel Xeon).", "optB88-vdW single point on a slab, with a search for lower electronic states, 2 runs (120 to 146 atoms): 44 to 49 s each on 16 vCPUs (AMD EPYC).", "RPBE single point on a slab, with a search for lower electronic states, 2 runs (120 to 146 atoms): 92 to 180 s each on 16 vCPUs (Intel Xeon).", "rev-vdW-DF2 force constants of an adsorbate by finite differences in the DFT code, 5 runs (146 atoms): 759 to 1,512 s each on 16 vCPUs (AMD EPYC, Intel Xeon)."]}